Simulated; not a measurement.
{"formula": "MgV6O15", "space_group": "Cm", "property": "orbital make-up of the electronic states", "method": {"name": "r²SCAN+U (U = 1 eV on V), with Löwdin's projections of the states", "program": "our DFT code", "known_error": "In our tests on eleven compounds of Cr to Ni, VASP's U, which acts on other orbitals than our DFT code's, gave the d states 1 to 9 points more of the valence edge, in one made the lowest empty state another band's, and moved the d states' centre up by up to 0.4 eV and the anion's p down by up to 0.6 in the five where those were compared, while another choice of orbitals often changes a share by 10 to 60% of itself."}, "notes": ["Our DFT code projects the states on free atoms' orbitals, made orthogonal by Löwdin's method, and our own script averages over energy, so counts and shares are approximate.", "A shell's centre is the mean energy of the middle 80% of its filled states, over all its element's atoms, and its marks are the means around their 10% and 90% points. Its count includes its share of the bonds, so a formally empty shell has one too.", "What a shell has below the lowest energy that is counted, as in the 2s bands of N, O and F, is left out, so its count can be short.", "Energies are from the Fermi level, and states are counted down to −12 eV. A shell may have gaps between its marks, so its centre is a mean and needn't be a level. Weight in a distant band can pull a mark far out, and the centre too.", "The U lowers the filled states of the shell that it acts on and raises the empty ones, so these figures depend on its size.", "Densities of states are of both spins, and are converged to about 5%, except beside narrow peaks and in dips. Those at the Fermi level are averaged over about 0.1 eV, so beside a steep edge they take in its tail.", "The rest of the states lies in shells that aren't named, such as most elements' outer s, or in no orbital, as between the atoms. Most metals' empty p shells aren't projected on, so their neighbours' counts and shares take in part of that weight.", "The remaining notes are on the crystal's structure and ground state.", "r²SCAN+U can choose the wrong magnetic order, or give one to a crystal that really has none.", "A U can give moments to a compound with one d electron that really has none, as it does the metal SrVO₃, and VO₂, whose ions really pair."], "caution": "The crystal's structure or ground state is in some doubt; see the notes after the results.", "values": {"filled_shells": {"V 3d": {"electrons_per_atom": 2.9, "centre_eV": -5.0, "lower_mark_eV": -6.8, "upper_mark_eV": -1.9}, "O 2p": {"electrons_per_atom": 4.8, "centre_eV": -4.45, "lower_mark_eV": -6.6, "upper_mark_eV": -2.7}}, "states_at_the_fermi_level_per_eV_per_atom": 0.048, "mean_states_per_eV_per_atom_in_ranges_from_the_fermi_level": {"−1.5 to 0 eV": 0.061, "−0.3 to 0 eV": 0.11, "0 to 0.3 eV": 0.054, "0 to 1.5 eV": 0.33}, "shares_at_the_fermi_level_percent": {"V 3d": 76, "O 2p": 22, "the rest": 2}, "states_at_the_fermi_level_per_eV_per_atom_of_its_element": {"V 3d": 0.13, "O 2p": 0.016}}, "structure": {"cell": {"a": 15.398, "b": 3.565, "c": 10.127, "beta": 111.76}, "sites": [["Mg", "2a", 0.0072, 0, -0.0266], ["V", "2a", 0.0982, 0, 0.7084], ["V", "2a", 0.2767, 0, 0.0164], ["V", "2a", 0.326, 0, 0.7146], ["V", "2a", 0.6438, 0, 0.4896], ["V", "2a", 0.6914, 0, 0.1788], ["V", "2a", 0.857, 0, 0.4787], ["O", "2a", 0.0939, 0, 0.869], ["O", "2a", 0.1688, 0, 0.5525], ["O", "2a", 0.2269, 0, 0.173], ["O", "2a", 0.253, 0, 0.8305], ["O", "2a", 0.3499, 0, 0.534], ["O", "2a", 0.3876, 0, 0.0817], ["O", "2a", 0.4308, 0, 0.8463], ["O", "2a", 0.5419, 0, 0.3761], ["O", "2a", 0.5749, 0, 0.0913], ["O", "2a", 0.6204, 0, 0.6739], ["O", "2a", 0.7153, 0, 0.3812], ["O", "2a", 0.7427, 0, 0.028], ["O", "2a", 0.805, 0, 0.6693], ["O", "2a", 0.8654, 0, 0.3277], ["O", "2a", 0.9847, 0, 0.6005]], "relaxed_in": "r²SCAN+U (U = 1 eV on V)", "starting_structure": "a calculated one from the Materials Project"}, "ground_state": {"method": "r²SCAN+U", "program": "our DFT code", "energy_above_hull_meV_per_atom": 51, "magnetic_order": "ferromagnetic", "kind_of_order_is_decided_in_this_method": false}, "notes_on_the_results": {"notes": ["Within 1.5 eV of the Fermi level the density of states, per eV and atom and averaged over about 0.1 eV, is highest (0.88) at the upper end of that range. Unaveraged, it is under 0.002, as in a gap or a very light band, from about −1.84 to −0.94 eV.", "The remaining notes are on the crystal's structure and ground state.", "The magnetic order is undecided, since the lowest states are too close to rank with confidence.", "The electrons with a U may settle in several states, and this is the lowest that a search found in this cell.", "The ground state's Fermi level lies about 0.9 eV above a gap of about 0.9 eV, with 2 electrons between them for every 22 atoms.", "The crystal comes out as a metal with its U, which suits insulators: a U favours moments, and an order of charges or orbitals that would open a gap can be missed."]}, "run_times": {"this_property": ["Our DFT code, r²SCAN+U single point with density of states (22 atoms, 400 k-points, 2,527-point k-mesh for the density of states, spin-polarised): 12 min on 16 vCPUs (Intel Xeon)."]}}